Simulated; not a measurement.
{"formula": "Pd2Al", "space_group": "Pnma", "property": "relaxed structure and ground state", "method": {"name": "revPBE", "program": "dft", "in_general": "The crystal is relaxed with density functional theory in a plane-wave PAW code, using revPBE, a GGA functional, with spin. DFT starts from a learned potential's guess (PET-MAD or PET-OMat) where that lies near the starting structure, and from the starting structure too where the guess goes far. A few collinear magnetic orders are tried wherever a moment survives, and the relaxation keeps the starting symmetry unless such an order lowers it. All this is at 0 K, for perfectly ordered crystals, without zero-point energy, spin–orbit coupling, a Hubbard U or long-range dispersion forces."}, "values": {"volume_Å3_per_atom": 14.97, "density_g_per_cm3": 8.87, "formation_energy_eV_per_atom": -0.808, "band_gap_eV": 0.0, "magnetic_order": "none"}, "structure": {"cell": {"a": 5.506, "b": 4.128, "c": 7.903}, "sites": [["Pd", "4c", 0.0414, 0.25, 0.2109], ["Pd", "4c", 0.1657, 0.25, 0.5666], ["Al", "4c", 0.197, 0.25, 0.8946]], "relaxed_in": "revPBE", "starting_structure": "a calculated one from the Materials Project", "before_relaxation": {"space_group": "Pnma", "cell": {"a": 5.42, "b": 4.072, "c": 7.813}, "sites": [["Pd", "4c", 0.0426, 0.25, 0.2118], ["Pd", "4c", 0.1658, 0.25, 0.5661], ["Al", "4c", 0.1946, 0.25, 0.8949]]}}, "notes_on_the_results": {"notes": ["Relaxed Pd₂Al: space group Pnma, 12 atoms in the primitive cell, 14.97 Å³ per atom, 8.87 g/cm³", "Neighbours: Pd1 has 5 Al (2 at 2.58, 1 at 2.64 and 2 at 2.91 Å) and 8 Pd at 2.82 to 3.02 Å. Pd2 has 5 Al (2 at 2.58, 2 at 2.60 and 1 at 2.94 Å) and 8 Pd at 2.86 to 3.02 Å. Al has 10 Pd at 2.58 to 2.94 Å. The shortest Al–Al distance is 3.43 Å.", "Formation energy: −0.808 eV per atom, from fcc Pd (space group Fm-3m, ferromagnetic in revPBE, unlike the real metal) and fcc Al (space group Fm-3m).", "Magnetism: no moments. No lower state came from starting with parallel spins.", "Band gap (revPBE): none, so it is a metal. The density of states at the Fermi level, averaged over about 0.1 eV, is 0.41 per eV per atom."]}, "run_times": {"this_calculation": ["revPBE single point, 5 runs (12 atoms): from 10 s (180 k-points, spin-polarised, light settings) to 31 s (490 k-points) on 4 vCPUs (AMD EPYC), summing to 89 s.", "revPBE relaxation, 2 runs (12 atoms): 10 s (240 k-points, 7 steps) and 18 s (490 k-points, 5 steps) on 16 vCPUs.", "revPBE single point with band energies (12 atoms, 240 k-points, bands at 220 k-points): 10 s on 16 vCPUs (Intel Xeon).", "Together these used 16 vCPU-minutes."]}}